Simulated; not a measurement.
{"series": "Exchange of Et in MEt4 with HF, in the gas", "what_changes": "the central atom, M", "about": "These values are gathered from the members' own records, and the series may have further members that aren't given here. A pair of members is compared in the methods that have both. The methods disagree on it if two put it in opposite orders, each by more than any stated margin, and it's otherwise too close to tell if one is within that margin. Signs are counted likewise. A percentage is null where the mean size is within the margin. Agreement between methods doesn't show that they're right.", "quantities": [{"quantity": "the reaction's enthalpy at 298 K, in kJ/mol", "methods_and_checks": ["Single points, in Gaussian bases, on PBE0-D3(BJ) structures, with shared vibrational and spin–orbit terms. CCSD(T) is in a triple-zeta basis, with MP2's correction to quadruple zeta. A member may never have been made. The check that follows covers only the members that are marked as within it. On 30 measured exchange enthalpies (nearly all the mean, per ligand, of replacing all of a centre's halides, methyls or hydrides with HF or water), ωB97M-V is off by a mean of 5 kJ/mol (11%), and passes the marks that were set beforehand."], "members": [{"member": "TiEt4", "ωB97M-V": -236.9, "PBE0-D3(BJ)": -230.9, "r²SCAN-D4": -242.7, "ωB97M(2)": -239.5, "CCSD(T)": -230.6}, {"member": "ZrEt4", "ωB97M-V": -250.5, "PBE0-D3(BJ)": -239.7, "r²SCAN-D4": -251.7, "ωB97M(2)": -251.9, "CCSD(T)": -242.6}, {"member": "HfEt4", "note": "It's within the check.", "ωB97M-V": -247.1, "PBE0-D3(BJ)": -239.9, "r²SCAN-D4": -251.4, "ωB97M(2)": -246.7, "CCSD(T)": -251.0}, {"member": "SiEt4", "note": "It's within the check.", "ωB97M-V": -151.5, "PBE0-D3(BJ)": -143.1, "r²SCAN-D4": -158.1, "ωB97M(2)": -151.5, "CCSD(T)": -150.5}, {"member": "GeEt4", "note": "It's within the check.", "ωB97M-V": -96.7, "PBE0-D3(BJ)": -91.0, "r²SCAN-D4": -104.7, "ωB97M(2)": -96.3, "CCSD(T)": -88.1}, {"member": "SnEt4", "ωB97M-V": -103.8, "PBE0-D3(BJ)": -98.7, "r²SCAN-D4": -115.4, "ωB97M(2)": -103.6, "CCSD(T)": -95.1}], "agreement": {"margin": 4.0, "all methods": {"on_each_member's_sign": {"agree": 6, "disagree": 0}, "on_each_pair's_order": {"agree": 14, "disagree": 1}}, "PBE0-D3(BJ) against ωB97M-V": {"on_each_member's_sign": {"agree": 6, "disagree": 0}, "on_each_pair's_order": {"agree": 14, "disagree": 0, "too_close_to_tell": 1}, "mean_difference": 7.2, "mean_absolute_difference_as_percent_of_the_mean_size": 4.0, "mean_absolute_difference_in_changes_between_members_as_percent_of_their_mean_size": 2.9}, "r²SCAN-D4 against ωB97M-V": {"on_each_member's_sign": {"agree": 6, "disagree": 0}, "on_each_pair's_order": {"agree": 14, "disagree": 0, "too_close_to_tell": 1}, "mean_difference": -6.25, "mean_absolute_difference_as_percent_of_the_mean_size": 3.5, "mean_absolute_difference_in_changes_between_members_as_percent_of_their_mean_size": 5.0}, "ωB97M(2) against ωB97M-V": {"on_each_member's_sign": {"agree": 6, "disagree": 0}, "on_each_pair's_order": {"agree": 14, "disagree": 0, "too_close_to_tell": 1}, "mean_difference": -0.5, "mean_absolute_difference_as_percent_of_the_mean_size": 0.5, "mean_absolute_difference_in_changes_between_members_as_percent_of_their_mean_size": 1.6}, "CCSD(T) against ωB97M-V": {"on_each_member's_sign": {"agree": 6, "disagree": 0}, "on_each_pair's_order": {"agree": 14, "disagree": 0, "too_close_to_tell": 1}, "mean_difference": 4.77, "mean_absolute_difference_as_percent_of_the_mean_size": 3.4, "mean_absolute_difference_in_changes_between_members_as_percent_of_their_mean_size": 6.8}}}, {"quantity": "the saddle point's enthalpy over the separate reactants at 298 K, in kJ/mol", "methods_and_checks": ["Single points, in Gaussian bases, on PBE0-D3(BJ) structures, with shared vibrational and spin–orbit terms. CCSD(T) is in a triple-zeta basis, with MP2's correction to quadruple zeta. A member may never have been made. The check that follows covers only the members that are marked as within it. A check on 9 measured activation energies (of β-hydride elimination from alkyls of B, Al and Ga, and of the decay of SiH4, Si2H6 and GeH4) missed its marks, as only 5 gave a saddle in PBE0. With ωB97M-V added for such saddles, 9 of the same cases give one, and ωB97M-V is off by a mean of 10 kJ/mol (6.3%), and most on Si2H6, whose saddle lies under its products. Its changes between like molecules are 83% off, and too few are clear for a verdict. Any complex of the two reactants isn't calculated here. Where a Lewis acid meets a base such as NH3 or H2O, the barrier from their complex can be higher by 100 kJ/mol or more."], "members": [{"member": "TiEt4", "note": "PBE0-D3(BJ) gave no saddle here that could be followed down to both sides, so for this barrier the structures and vibrations of the saddle and the reactants are ωB97M-V's. The saddle lies below the separate reactants, which first bind to each other.", "ωB97M-V": -13.1, "PBE0-D3(BJ)": -14.4, "r²SCAN-D4": -21.3, "ωB97M(2)": -13.2, "CCSD(T)": -11.2}, {"member": "SiEt4", "ωB97M-V": 143.5, "PBE0-D3(BJ)": 140.9, "r²SCAN-D4": 127.4, "ωB97M(2)": 151.2, "CCSD(T)": 157.6}, {"member": "GeEt4", "ωB97M-V": 140.3, "PBE0-D3(BJ)": 136.3, "r²SCAN-D4": 121.0, "ωB97M(2)": 148.0, "CCSD(T)": 157.6}, {"member": "SnEt4", "ωB97M-V": 80.0, "PBE0-D3(BJ)": 75.2, "r²SCAN-D4": 57.4, "ωB97M(2)": 86.8, "CCSD(T)": 93.8}], "agreement": {"margin": 4.0, "all methods": {"on_each_member's_sign": {"agree": 4, "disagree": 0}, "on_each_pair's_order": {"agree": 5, "disagree": 0, "too_close_to_tell": 1}}, "PBE0-D3(BJ) against ωB97M-V": {"on_each_member's_sign": {"agree": 4, "disagree": 0}, "on_each_pair's_order": {"agree": 5, "disagree": 0, "too_close_to_tell": 1}, "mean_difference": -3.17, "mean_absolute_difference_as_percent_of_the_mean_size": 3.4, "mean_absolute_difference_in_changes_between_members_as_percent_of_their_mean_size": 2.2}, "r²SCAN-D4 against ωB97M-V": {"on_each_member's_sign": {"agree": 4, "disagree": 0}, "on_each_pair's_order": {"agree": 5, "disagree": 0, "too_close_to_tell": 1}, "mean_difference": -16.6, "mean_absolute_difference_as_percent_of_the_mean_size": 17.6, "mean_absolute_difference_in_changes_between_members_as_percent_of_their_mean_size": 8.8}, "ωB97M(2) against ωB97M-V": {"on_each_member's_sign": {"agree": 4, "disagree": 0}, "on_each_pair's_order": {"agree": 5, "disagree": 0, "too_close_to_tell": 1}, "mean_difference": 5.52, "mean_absolute_difference_as_percent_of_the_mean_size": 5.9, "mean_absolute_difference_in_changes_between_members_as_percent_of_their_mean_size": 4.6}, "CCSD(T) against ωB97M-V": {"on_each_member's_sign": {"agree": 4, "disagree": 0}, "on_each_pair's_order": {"agree": 5, "disagree": 0, "too_close_to_tell": 1}, "mean_difference": 11.8, "mean_absolute_difference_as_percent_of_the_mean_size": 12.5, "mean_absolute_difference_in_changes_between_members_as_percent_of_their_mean_size": 8.8}}}]}